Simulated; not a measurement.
{"formula": "C3H3N7O3", "space_group": "P-1", "property": "band gap", "method": {"name": "HSE06, without phonons or spin–orbit coupling, but for the values that name the coupling", "program": "dft", "known_error": "In our tests on crystals of molecules or rare-gas atoms, HSE06's gap was 2 to 4.6 eV narrower than our G₀W₀'s and 3.8 narrower than one measured band gap, though 0.3 above one edge of absorption."}, "notes": ["HSE06's band edges were sought on its k-mesh, at points where the ground state's bands lie at or near their edges, and where its own levels pointed to a narrower gap. So a place that symmetry doesn't fix is usually taken from those bands, and is only rough.", "Coordinates of k are in the reciprocal axes of the conventional cell."], "values": {"band_gap_eV": 4.25, "gap_type": "indirect, but nearly direct", "valence_top_at": "zone-boundary point k = (0.5, 0, 0)", "conduction_bottom_at": "zone-boundary point k = (0, 0, 0.5)", "least_direct_gap_eV": 4.28, "least_direct_gap_at": "near k = (0.37, 0.16, −0.17)", "band_gap_with_spin_orbit_eV": 4.25}, "structure": {"cell": {"a": 5.087, "b": 7.568, "c": 9.216, "alpha": 99.1, "beta": 96.38, "gamma": 105.51}, "sites": [["C", "2i", 0.0511, 0.2578, 0.1832], ["C", "2i", 0.1244, 0.8, 0.0422], ["C", "2i", 0.3284, 0.8491, 0.1806], ["H", "2i", 0.2448, 0.9057, 0.2756], ["H", "2i", 0.4559, 0.2631, 0.1289], ["H", "2i", 0.4798, 0.0526, 0.8325], ["O", "2i", 0.2493, 0.1342, 0.6337], ["O", "2i", 0.311, 0.4339, 0.6873], ["O", "2i", 0.3856, 0.6771, 0.204], ["N", "2i", 0.0894, 0.7225, 0.5972], ["N", "2i", 0.1103, 0.2875, 0.3361], ["N", "2i", 0.1377, 0.2099, 0.9546], ["N", "2i", 0.1898, 0.7706, 0.9027], ["N", "2i", 0.2481, 0.2472, 0.1001], ["N", "2i", 0.2478, 0.7276, 0.5207], ["N", "2i", 0.3699, 0.2919, 0.697]], "relaxed_in": "r²SCAN+rVV10", "starting_structure": "a measured one from the Crystallography Open Database"}, "ground_state": {"method": "r²SCAN+rVV10", "program": "dft", "energy_above_hull_meV_per_atom": 579, "band_gap_eV": 3.28, "magnetic_order": "none"}, "notes_on_the_results": {"notes": ["Spin–orbit coupling doesn't change the gap in r²SCAN on this structure, and so is taken not to change HSE06's."]}, "run_times": {"this_property": ["HSE06 single point with band energies (32 atoms, 16 k-points, bands at 6 k-points): 23 s on 16 vCPUs (AMD EPYC).", "r²SCAN single point, 2 runs (32 atoms): 6 s (30 k-points) and 21 s (128 k-points) on 16 vCPUs (AMD EPYC).", "r²SCAN single point with band energies, 3 runs (32 atoms, 30 k-points): from 6 s (bands at 15 k-points) to 10 s (bands at 110 k-points) on 16 vCPUs (AMD EPYC), summing to 24 s.", "r²SCAN+SOC single point with band energies (32 atoms, 30 k-points, with a search for the band edges over many further k-points): 21 s on 16 vCPUs (AMD EPYC).", "Together these used 25 vCPU-minutes.", "Of these, the runs added for a study of the band edges with spin–orbit coupling (methods run: r²SCAN, r²SCAN+SOC) used 19 vCPU-minutes.", "A calculation may also rest on runs that weren't added for it."]}}